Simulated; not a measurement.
{"molecule": "TaO(OMe)2", "what": "The cross section and rate for the ionisation of dimethoxooxotantalum by electrons, with its polarisability, in the gas", "formula": "C2H6O3Ta", "ligands": {"OMe": "methoxo"}, "about": "Each species is calculated as one molecule in vacuum, in its lowest form found. Molecules are chosen to fill series, and some have never been made.", "series": ["The ions of MO(OMe)2, in the gas", "The ions of Ta(O)X2, in the gas", "The ions of TaO(OMe)ₙ, in the gas"], "method": {"structure": "The lowest form found of the neutral, a doublet, from starts that the learned potential OrbMol-v2 proposed. It was relaxed in ωB97X-D3(BJ), in PySCF.", "cross_section": "The binary-encounter-Bethe (BEB) model of Kim and Rudd (Phys. Rev. A 50, 3954), a formula with no fitted constant, on the binding and kinetic energies of Hartree–Fock orbitals from PySCF 2.15.1. Those are in def2-TZVP. The level with the largest share (99%) of the orbital that ωB97X-D3(BJ)'s ion lacks is moved to ωB97M-V's vertical ionisation energy, as is any that lies above that, and the others keep Hartree–Fock's energies, which are often too deep. The rates depend strongly on those levels, so they're rougher than the peak. It's the total over all the ions that a collision gives, but leaves out excitation followed by autoionisation. Orbitals of like energies are listed together. Atoms beyond Ne have that basis uncontracted, and SBKJC core potentials, after Huo and Kim (Chem. Phys. Lett. 319, 576). Ionisation from those cores is left out.", "on_G₀W₀'s_levels": "The same sum, on ωB97X-D3(BJ)'s orbitals in that basis, with their binding energies from PySCF's G₀W₀ (density-fitted, by analytic continuation), and with no level moved. Each estimates a band of the photoelectron spectrum, without spin–orbit coupling, though beyond about 20 eV a real band often breaks up into satellites. Levels that DFT puts deeper than 40 eV only keep DFT's energies, and are marked so. A level's make-up is Löwdin's, in the free atoms' orbitals. Each spin has levels of its own, which only roughly stand for the ion's multiplets.", "dipole_and_polarisability": "ωB97M-V without its VV10 term, in PySCF, with all electrons in x2c-TZVPPall and diffuse functions. The polarisability is the electronic part alone, from the dipole in small static fields."}, "checks_against_measurements": ["On 1 measured peak cross section of a transition metal's compound, BEB on Hartree–Fock's levels is off by 0.30 Å² (2.0%), but that is too few to judge. BEB on G₀W₀'s levels is off by 9.7%.", "The rates, and the cross sections away from the peak, aren't checked.", "On 23 measured first photoelectron bands of transition metals' compounds (mostly closed shells), G₀W₀ is off by a mean of 0.25 eV (2.6%) and at most 0.7 eV, which passes the limit of 5% that was set beforehand. Their deeper levels aren't checked.", "On 16 measured polarisabilities (of hydrides, halides, three metallocenes and OsO4), ωB97M-V is off by a mean of 0.31 Å³ (3.6%), which passes the limit of 6% that was set beforehand, as do its trends. It had no case like this one, so this counts as unchecked."], "vertical_ionisation_energy_eV": {"ωB97M-V": 7.77, "PBE0-D3(BJ)": 7.76, "r²SCAN-D4": 7.75, "B2GP-PLYP-D3(BJ)": 7.61, "CCSD(T)": 7.69}, "Hartree–Fock_orbitals_[binding_eV,kinetic_eV,electrons]": [[9.0, 29.6, 1, "moved to the ionisation energy"], [11.9, 49.8, 1], [12.5, 53.8, 4], [12.7, 55.9, 3], [13.0, 48.9, 3], [13.2, 51.5, 1], [14.0, 52.2, 2], [17.2, 36.4, 6], [17.2, 41.3, 2], [17.5, 49.8, 2], [18.1, 45.6, 2], [25.2, 43.9, 4], [31.9, 80.9, 2], [36.3, 71.7, 4], [49.1, 47.7, 1], [50.7, 46.0, 4], [51.4, 45.7, 1], [89.1, 35.9, 2], [307.1, 436.0, 4], [559.2, 794.5, 6]], "BEB_cross_section_Å²": {"8 eV": 0.028, "10 eV": 0.288, "12 eV": 0.525, "15 eV": 1.64, "20 eV": 4.2, "30 eV": 8.48, "50 eV": 12.4, "70 eV": 13.6, "100 eV": 13.7, "200 eV": 11.4, "500 eV": 6.99, "1000 eV": 4.31}, "its_peak": {"eV": 86, "Å²": 13.8}, "BEB_rate_coefficient_for_Maxwellian_electrons_m³_per_s": {"kT = 2 eV": {"value": 3.8e-16, "with_the_methods'_highest_and_lowest_ionisation_energies": [3.8e-16, 4.1e-16]}, "kT = 3 eV": {"value": 2.6e-15, "with_the_methods'_highest_and_lowest_ionisation_energies": [2.6e-15, 2.7e-15]}, "kT = 5 eV": {"value": 1.6e-14, "with_the_methods'_highest_and_lowest_ionisation_energies": [1.6e-14, 1.6e-14]}, "kT = 10 eV": {"value": 8.6e-14, "with_the_methods'_highest_and_lowest_ionisation_energies": [8.6e-14, 8.6e-14]}}, "on_G₀W₀'s_levels": {"G₀W₀_levels_[binding_eV,kinetic_eV,electrons,make-up]": [[7.8, 28.7, 1, "55% Ta 5d, 35% Ta 6s"], [11.1, 57.8, 7, "78% O 2p"], [11.2, 55.8, 1, "81% O 2p"], [11.8, 50.6, 4, "60% O 2p"], [12.5, 52.0, 2, "53% O 2p"], [15.9, 34.2, 4, "46% C 2p, 26% O 2p"], [15.9, 37.0, 4, "42% C 2p, 31% O 2p"], [16.1, 52.2, 2, "52% O 2p, 22% C 2p"], [16.4, 47.4, 2, "47% O 2p, 28% C 2p"], [22.5, 46.1, 4, "36% C 2s, 30% H 1s"], [26.6, 82.4, 2, "81% O 2s"], [30.8, 71.8, 4, "65% O 2s"], [45.3, 46.5, 3, "98% Ta 5p", "DFT's"], [45.8, 45.8, 3, "94% Ta 5p", "DFT's"], [79.7, 36.4, 2, "97% Ta 5s", "DFT's"], [281.1, 435.6, 4, "99% C 1s", "DFT's"], [522.8, 793.9, 6, "100% O 1s", "DFT's"]], "BEB_cross_section_Å²": {"8 eV": 0.0307, "10 eV": 0.296, "12 eV": 0.812, "15 eV": 2.52, "20 eV": 5.81, "30 eV": 10.6, "50 eV": 14.8, "70 eV": 16.0, "100 eV": 15.9, "200 eV": 13.1, "500 eV": 7.92, "1000 eV": 4.86}, "its_peak": {"eV": 82, "Å²": 16.1}, "BEB_rate_coefficient_for_Maxwellian_electrons_m³_per_s": {"kT = 2 eV": 5.2e-16, "kT = 3 eV": 3.6e-15, "kT = 5 eV": 2.2e-14, "kT = 10 eV": 1.1e-13}, "agreement": "Its first level, at 7.75 eV, is within 1% of ωB97M-V's vertical ionisation energy without its spin–orbit shift. Its peak is 17% above that on Hartree–Fock's levels, and its rate at kT = 3 eV is 41% above theirs."}, "in_ωB97M-V": {"dipole_moment_D": 2.87, "mean_polarisability_Å³": 12.2}, "atoms_in_ωB97X-D3(BJ)_Å": "Ta 0.000 0.000 0.000; O 1.268 0.177 -1.157; C -2.584 0.746 -1.702; O -1.742 0.407 -0.626; H -1.998 0.988 -2.593; H -3.191 1.612 -1.426; H -3.248 -0.093 -1.926; C 1.182 -2.214 1.956; O 0.340 -1.232 1.398; H 2.135 -2.258 1.421; H 0.693 -3.191 1.900; H 1.371 -1.974 3.005", "run_times": ["ωB97X-D3(BJ) relaxations of a neutral species, with its vibrations, and its single points in four functionals and with spin–orbit coupling, and its ions at that structure, its Hartree–Fock orbitals and its dipole in small fields, in PySCF (12 atoms): 1,099 s on 8 vCPUs (AMD EPYC).", "ωB97X-D3(BJ) single points of a neutral and its cation, with the neutral's Hartree–Fock orbitals and G0W0 levels, in PySCF (12 atoms): 87 s on 8 vCPUs (Intel Xeon)."]}